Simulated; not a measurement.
{"step": "Al(CH3CH(CH2)CH3)3Cl* → Al(CH3CH(CH2)CH3)2Cl* + CH3CH(CH2)CH3*", "abbreviations": {"CH3CH(CH2)CH3": "isobutyl, C4H9"}, "face": "θ-CuAl₂(001)", "about": "Part of a network of reactions for the thermal atomic layer deposition of CuAl2 on itself. The slab was cut from the crystal at rev-vdW-DF2's lattice (a = 6.044, c = 4.870 Å), and is 7.1 Å thick, with its lowest 55% of atoms held and Al outermost. In rev-vdW-DF2 it had the lowest surface energy of 29 endings of 9 low-index faces that aren't polar, each in its smallest cell, at chemical potentials midway between those of the film's equilibria with its two neighbouring solids. In rev-vdW-DF2's tests of this slab with Cl, CO and an adatom, a finer k-mesh than the energies' moved an energy of adsorption by up to 0.07 eV (5.8%), a wider cell (where the site was the same) by 0.02 eV (1.8%), and more held layers by 0.10 eV (8.0%), where the percentages are of those energies' mean size. The film is taken to be this form of the crystal, though it may grow in another, or be amorphous.", "method": "Plane-wave PAW DFT in our DFT code. rev-vdW-DF2 made the structures and vibrations, from starts that learned potentials proposed, and r²SCAN+rVV10, optB88-vdW and RPBE are single points on those structures. optB88-vdW is close kin to rev-vdW-DF2, so their agreement shows little, and RPBE has no dispersion, so it binds large fragments too weakly. A star marks what is adsorbed. Each fragment is alone in its cell on a clean face, where a film that grows is crowded and rough. Energies are electronic, with no zero-point energy unless they say so. The slab is Al80Cu30, with its lowest 60 atoms held, in a cell of 1.83 nm² by 27.5 Å, with a dipole correction. Its k-mesh is 2×2 shifted for structures and 3×3 for energies, which are extrapolated from a Gaussian smearing of 0.2 eV. Each energy had a search for lower electronic states. rev-vdW-DF2's also tested for a magnet, and the other methods have spin only where it found one. Wavenumbers are with the slab held still, so by the reduced mass the stretch of a bond to one of its atoms is too low, by up to about half where that atom is much the lighter. Reactants and products are each at their lowest found, and apart, from runs that aren't among those timed here. Atoms count as bonded within 1.22 times the sum of their covalent radii plus 0.1 Å, and hollows of different stacking aren't told apart.", "search": "The learned potential PET-MAD began 18 scans and 40 guesses with the bonds half made, and refined the lowest, which it also tried at 24 other places. Another learned potential climbed from 32 copies of the lowest tops. DFT tried 3 of the lowest paths, and a lower one may exist. Moves between sites and conformers are taken to be faster than the step. One calculator jumped between all these structures, which is the likely cause of any warning on its trajectory's energy.", "known_errors": ["Against 15 barriers of small molecules on Ru, Rh, Ir and NiAl, derived from measurements (three are those of functionals that match molecular beams, one of them RPBE), the mean absolute error was 0.41 eV (46% of the mean size) in rev-vdW-DF2, 0.50 (55%) in r²SCAN+rVV10, 0.35 (39%) in optB88-vdW and 0.16 (18%) in RPBE. On average rev-vdW-DF2 put the 7 from the gas 0.56 eV (77%) too low, the 5 splittings on the surface 0.29 eV (31%) too low and the 3 recombinations 0.28 eV (22%) too high. In rev-vdW-DF2, 29 differences between them of over 0.2 eV (0.87 on average) were 58% off, and 86% had the right sign. So rev-vdW-DF2 missed our pass mark (0.2 eV and 25%, with differences under 50% off and 85% right in sign). RPBE met it. Trends between faces are barely tested. No measured case had a halogen, a precursor or a large ligand, or was on Mo or a silicide.", "In all 26 whole reactions that were checked against tabulated enthalpies (of metal halides, carbonyls and RuO₄), all four methods put the way from the gaseous precursor to the film too far uphill, by a mean 1.6 to 1.9 eV a molecule (47% to 57% of the mean size). Their spread doesn't show this error, and how it's shared among the steps is unknown.", "A random 162 steps were searched again on PET-MAD alone, about three times as hard and from another seed. In rev-vdW-DF2 its top was over 0.1 eV lower (about 14% of a typical barrier) in 24, and that much higher in 11. Only 10 of the lower ones were converged saddles that lead to the products, and those were at most 0.5 eV lower.", "As a test of the program alone, VASP made r²SCAN+rVV10 single points on the same structures for 1099 steps of smaller fragments without spin. Its barriers differed from our DFT code's by a mean 0.004 eV (0.6% of their mean size), and by at most 0.03."], "outcome": "On the lowest proposed path DFT couldn't converge this step's saddle, so the barrier is only an estimate, which may be too high or too low. The top is no stationary point: DFT relaxed it with its reacting coordinates held where PET-MAD's path was highest, and with springs on any other bond within the adsorbate that was about to part. ", "reaction_energy_eV": {"rev-vdW-DF2": -0.43, "r²SCAN+rVV10": -0.44, "optB88-vdW": -0.39, "RPBE": -0.5, "range": "0.11 eV, 25% of their mean size (0.05 eV without RPBE)", "signs": "agree"}, "in_rev-vdW-DF2": {"apart": {"Al(CH3CH(CH2)CH3)3Cl*": "Cl to 1 Al", "Al(CH3CH(CH2)CH3)2Cl*": "Al to 2 Al; Cl to 1 Al", "CH3CH(CH2)CH3*": "C to 1 Al"}, "at_the_top": {"bonds_to_the_slab_Å": {"C15–Al(s)": [2.03]}, "own_bonds_Å": {"Al1–C2": 1.97, "C2–C5": 1.54, "C5–C7": 1.53, "C5–C11": 1.53, "C15–C18": 1.54, "C18–C20": 1.53, "C18–C24": 1.53, "Al1–C28": 1.97, "C28–C31": 1.54, "C31–C33": 1.53, "C31–C37": 1.53, "Al1–Cl41": 2.16}, "bader_charge_e": -0.91, "bader_charges_e": {"Al1": 2.19, "C2": -0.7, "C5": 0.08, "C7": 0.01, "C11": 0.02, "C15": -0.64, "C18": 0.08, "C20": 0.02, "C24": 0.03, "C28": -0.69, "C31": 0.09, "C33": 0.03, "C37": 0.01, "Cl41": -0.85}, "work_function_eV": {"clean": 4.06, "with_it": 3.95}, "largest_move_of_a_slab_atom_Å": 0.5, "wavenumbers_cm-1": "19i 18 23 28 32 41 44 50 59 65 68 71 77 94 109 120 144 166 178 204 234 237 241 246 260 278 298 303 350 364 374 381 395 397 428 439 548 578 614 621 637 665 801 811 814 887 894 895 928 933 934 935 938 939 986 994 1004 1024 1053 1063 1120 1142 1145 1149 1159 1164 1175 1180 1185 1280 1288 1291 1298 1308 1310 1338 1339 1344 1357 1360 1362 1378 1383 1386 1424 1427 1429 1431 1433 1435 1443 1445 1447 1448 1451 1452 2753 2821 2860 2866 2894 2901 2903 2907 2908 2921 2922 2925 2930 2934 2954 2960 2962 2970 2973 2978 2980 2982 2988 2991 2993 3001 3005"}}, "notes": ["Whatever has over nine atoms other than H is in a wider cell than the rest. Each energy is taken against its own cell's clean slab."], "run_times": ["a search for a fragment's poses with the learned potential PET-MAD (151 atoms): 2,156 s on 16 vCPUs (Intel Xeon).", "a search for a step's saddles with the learned potential PET-MAD (151 atoms): 3,684 s on 16 vCPUs (Intel Xeon).", "rev-vdW-DF2 search for a saddle and its ends in our DFT code, with the learned potential PET-MAD choosing the steps (151 atoms): 9,276 s on 16 vCPUs (Intel Xeon).", "rev-vdW-DF2 relaxation of a slab in our DFT code (110 atoms): 31 s on 16 vCPUs (AMD EPYC).", "rev-vdW-DF2 single point on a slab in our DFT code, with a search for lower electronic states, 3 runs (110 to 151 atoms): 26 to 578 s each on 16 vCPUs (AMD EPYC, Intel Xeon).", "r²SCAN+rVV10 single point on a slab in our DFT code, with a search for lower electronic states, 2 runs (110 to 151 atoms): 165 to 197 s each on 16 vCPUs (AMD EPYC).", "optB88-vdW single point on a slab in our DFT code, with a search for lower electronic states, 2 runs (110 to 151 atoms): 61 to 101 s each on 16 vCPUs (AMD EPYC).", "RPBE single point on a slab in our DFT code, with a search for lower electronic states, 2 runs (110 to 151 atoms): 47 to 90 s each on 16 vCPUs (AMD EPYC).", "searches for saddles and their ends with a learned potential, and not DFT (151 atoms): 19 s on one shared H100.", "rev-vdW-DF2 force constants of an adsorbate by finite differences in our DFT code, 7 runs (151 atoms): 888 to 3,448 s each on 16 vCPUs (AMD EPYC, Intel Xeon)."]}